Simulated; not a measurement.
{"formula": "Na2[B(OH)4]Cl", "space_group": "P4/nmm", "property": "lattice thermal conductivity", "of": {"temperature_K": 600}, "method": {"name": "the phonons' Boltzmann equation with three-phonon, four-phonon and isotope scattering, and wave-like tunnelling between branches, on forces from r²SCAN", "program": "The DFT code, phono3py 4.13 and FourPhonon 1.3, with our own scripts for the force constants", "known_error": "In our tests near 300 K, some in PBEsol, crystals that were too anharmonic for this method or had imaginary modes came out at 0.3 to 4 times the measured value."}, "notes": ["Wavevectors q are in the reciprocal axes of the conventional cell.", "The remaining notes are on the crystal's structure and ground state.", "The gap in r²SCAN is typically 20 to 30% too narrow, by our tests."], "caution": "Some of these results are doubtful; see the notes after them.", "structure": {"origin_choice": 2, "cell": {"a": 7.222, "c": 4.799}, "sites": [["Na", "4d", 0, 0, 0], ["H", "8i", 0.25, 0.0195, 0.4348], ["B", "2b", 0.75, 0.25, 0.5], ["O", "8i", 0.25, 0.5871, 0.3125], ["Cl", "2c", 0.25, 0.25, 0.7627]], "relaxed_in": "r²SCAN", "starting_structure": "a measured one from the Crystallography Open Database"}, "values": {"conductivity_W_per_m_K": null}, "ground_state": {"method": "r²SCAN", "program": "dft", "energy_above_hull_meV_per_atom": 0, "magnetic_order": "none"}, "notes_on_the_results": {"notes": ["The conductivity isn't settled, since the calculation gives its phonons a mean width of 19.9% of their frequencies, counting none as over 100%, which is too wide for the method, whose limit is 8%. That width may be the method's error, since the crystal has stiff bonds, with phonons up to 3703 cm⁻¹, and where such bonds swing, as in a molecular ion, this method can overstate four-phonon scattering. Without four-phonon scattering, whose calculated rates are unsure once they are so high, the mean width would be 3.6%. The fitted force constants give no imaginary phonon.", "The solution itself came to 2.12 W/(m K), as a mean over directions. That and the figures below may be far off, and count as no values. In our tests, crystals that were too anharmonic mostly came out at 0.4 to 0.9 times their measured conductivities, but CuI at 4 times. The force constants were fitted to the forces in 58 randomly displaced supercells, with Born charges found by perturbation theory with r²SCAN.", "By direction, the solution came to 2.16 W/(m K) in the plane of a and b, and 2.03 along c.", "The heat capacity is 3.04 MJ/(m³ K). In displacements as large as classical thermal motion's, the cubic forces are 24% of the harmonic ones. The strongest bonds set that figure, which says little of a loosely held atom. Over all the modes, most of which carry little heat, the phonons' widths are on average 19.9% of their frequencies, and would be 3.6% without four-phonon scattering. Four-phonon collisions make 30% of the scattering of those that carry the heat.", "Half of the heat is carried by phonons below 77 cm⁻¹, and nine tenths below 174, in a spectrum that reaches 3703 and whose widest gap runs from 1337 to 3647. Half is carried by free paths of over 3.5 nm, in modes that hold 1.7% of the heat capacity. Half is carried by phonons that are faster than 2.7 km/s, and half by those that live longer than 1.3 ps. These medians follow whichever modes still carry the heat, so more scattering can raise them.", "By frequency, in steps of 50 cm⁻¹ from zero, the shares of the heat are 20, 49, 17, 6, 2, 0, 0 and 0%, with 5% above 400. By branch, counted from the lowest at each wavevector, the first 6 carry 25, 17, 24, 6, 3 and 2%, and the other 66 together 22%.", "These are the 8 modes with the largest shares of the heat on this mesh of 225 wavevectors, each with its number of equivalent wavevectors, its frequency, speed and lifetime, and their joint share: branch 3 at q = (1/5, 0, 0), ×4, 50 cm⁻¹, 5.2 km/s, 5.0 ps, 8.5%; branch 1 at q = (1/5, 0, 1/9), ×8, 36 cm⁻¹, 2.9 km/s, 6.1 ps, 5.2%; branch 1 at q = (1/5, 1/5, 0), ×4, 41 cm⁻¹, 3.0 km/s, 7.2 ps, 3.4%; branch 3 at q = (1/5, 0, 1/9), ×8, 68 cm⁻¹, 5.2 km/s, 1.2 ps, 3.4%; branch 3 at q = (0, 0, 1/9), ×2, 42 cm⁻¹, 5.3 km/s, 4.2 ps, 2.9%; branch 3 at q = (1/5, 1/5, 1/9), ×8, 82 cm⁻¹, 4.8 km/s, 1.2 ps, 2.3%; branch 2 at q = (1/5, 1/5, 1/9), ×8, 48 cm⁻¹, 3.0 km/s, 2.3 ps, 1.8%; branch 1 at q = (1/5, 0, 2/9), ×8, 54 cm⁻¹, 2.9 km/s, 2.5 ps, 1.6%. The modes nearest Γ also stand for the longer waves that the mesh misses, so their shares, and those of the lowest frequencies, depend on the mesh. The four-phonon rates are sampled at random, so the lifetime and share of a mode that is scattered mostly that way can be far off.", "It would be 33% higher without four-phonon scattering, the same with one isotope of each element, and the same by relaxation times. Tunnelling between modes gives 56% of it, or 1.2 W/(m K), which is left out of the shares of the heat above. Our own correction for the longest sound waves, which phono3py's mesh samples poorly, gives 6% of the conductivity. In grains of 100 nm, whose walls scatter every phonon, it is 2.05 W/(m K), or 97% as much. That includes 1.2 W/(m K) of tunnelling, which was calculated again with the walls' scattering added to the modes' widths. Of the heat in those grains, tunnelling aside, half is carried below 81 cm⁻¹ and nine tenths below 182, and the lowest three branches carry 64%. With tunnelling, the conductivity within such a grain is 2.08 W/(m K) along a, 2.08 along b and 1.97 along c. Tunnelling isn't calculated again for the mean values without four-phonon scattering and with one isotope of each element, but is held at 1.2 W/(m K).", "By the fitted force constants, the lowest optical mode at Γ is 119 cm⁻¹, moving the atoms mostly perpendicular to c, with 49% of its kinetic energy on Cl and 42% on O; and the lowest mode of the waves that double the cell, at X, is 68 cm⁻¹, moving the atoms mostly perpendicular to c, with 36% of its kinetic energy on O, 30% on Na and 26% on Cl. A mode can be low because its atoms are heavy, so these shares needn't show which atom is held most loosely.", "At 600 K its phonons are strongly damped. Heat then also shifts their frequencies, which is left out, and can change the value by a third or more. The widths and the four-phonon share may be too high, and the conductivity too low, since the crystal has stiff bonds, with phonons up to 3703 cm⁻¹, and where such bonds swing, as in a molecular ion, this method can overstate four-phonon scattering. Hydrogen's zero-point motion is large, and its effect on the force constants is left out. In our test, r²SCAN gave LiH 1.5 times its measured conductivity, and NaH 3 times a pressed pellet's.", "A separate calculation of its harmonic spectrum, by frozen waves, found no imaginary mode at its own wavevectors."]}, "run_times": {"this_property": ["Drawing of randomly displaced supercells: 2 s on 4 vCPUs (AMD EPYC).", "r²SCAN single point, 58 runs: from 4 s (96 atoms, 4 k-points) to 15 s (120 atoms, 6 k-points) on 16 vCPUs (AMD EPYC), summing to 8.7 min.", "r²SCAN single point, 4 runs (72 atoms, 4 k-points): 12 to 15 s each on 4 vCPUs (AMD EPYC), summing to 54 s.", "r²SCAN DFPT permittivity and Born charges with their ground state (24 atoms, 48 k-points, further k-points of its own for the field's response): 14 s on 16 vCPUs (AMD EPYC).", "phono3py and FourPhonon, phonon Boltzmann transport with three-phonon scattering and randomly sampled four-phonon processes, after a fit of force constants to given forces (24 atoms, 225 three-phonon q-points): 2.7 min on 16 vCPUs (AMD EPYC).", "Together these used 3.2 vCPU-hours."]}}